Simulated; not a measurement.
{"series": "Ions by the loss of I from AlI2X, in the gas", "what_changes": "the ligand X", "about": "These values are gathered from the members' own records, and the series may have further members that aren't given here. A pair of members is compared in the methods that have both. The methods disagree on it if two put it in opposite orders, each by more than any stated margin, and it's otherwise too close to tell if one is within that margin. Signs are counted likewise. A percentage is null where the mean size is within the margin. Agreement between methods doesn't show that they're right.", "quantities": [{"quantity": "the threshold at 0 K of dissociative attachment, with the electron on what is lost, in eV", "methods_and_checks": ["A threshold is the least energy that an electron has to bring for the parts at rest, with no barrier or resonance calculated, and a negative one means that the step gives out energy. Single points in PySCF, in a triple-zeta basis with diffuse functions (quadruple zeta for CCSD(T)), on ωB97X-D3(BJ) structures, with a shared spin–orbit shift and, unless the value is vertical, zero-point energy. A member may never have been made. Each ion has the lowest form that any start reached. Other isomers weren't searched for, and may lie lower. Thresholds of attachment aren't checked against measurements."], "members": [{"member": "e⁻ + AlHI2 → AlHI + I⁻ (X = H)", "ωB97M-V": 0.53, "PBE0-D3(BJ)": 0.45, "r²SCAN-D4": 0.39, "B2GP-PLYP-D3(BJ)": 0.54, "CCSD(T)": 0.51}, {"member": "e⁻ + AlMeI2 → AlMeI + I⁻ (X = Me)", "ωB97M-V": 0.61, "PBE0-D3(BJ)": 0.52, "r²SCAN-D4": 0.46, "B2GP-PLYP-D3(BJ)": 0.62, "CCSD(T)": 0.58}, {"member": "e⁻ + AlFI2 → AlFI + I⁻ (X = F)", "ωB97M-V": 0.45, "PBE0-D3(BJ)": 0.37, "r²SCAN-D4": 0.32, "B2GP-PLYP-D3(BJ)": 0.47, "CCSD(T)": 0.44}, {"member": "e⁻ + AlBrI2 → AlBrI + I⁻ (X = Br)", "ωB97M-V": 0.41, "PBE0-D3(BJ)": 0.34, "r²SCAN-D4": 0.27, "B2GP-PLYP-D3(BJ)": 0.43, "CCSD(T)": 0.4}, {"member": "e⁻ + AlI3 → AlI2 + I⁻ (X = I)", "ωB97M-V": 0.38, "PBE0-D3(BJ)": 0.31, "r²SCAN-D4": 0.24, "B2GP-PLYP-D3(BJ)": 0.4, "CCSD(T)": 0.37}], "agreement": {"margin": 0.05, "all methods": {"on_each_member's_sign": {"agree": 5, "disagree": 0}, "on_each_pair's_order": {"agree": 8, "disagree": 0, "too_close_to_tell": 2}}, "PBE0-D3(BJ) against ωB97M-V": {"on_each_member's_sign": {"agree": 5, "disagree": 0}, "on_each_pair's_order": {"agree": 8, "disagree": 0, "too_close_to_tell": 2}, "mean_difference": -0.078, "mean_absolute_difference_as_percent_of_the_mean_size": 16.4, "mean_absolute_difference_in_changes_between_members_as_percent_of_their_mean_size": 8.6}, "r²SCAN-D4 against ωB97M-V": {"on_each_member's_sign": {"agree": 5, "disagree": 0}, "on_each_pair's_order": {"agree": 8, "disagree": 0, "too_close_to_tell": 2}, "mean_difference": -0.14, "mean_absolute_difference_as_percent_of_the_mean_size": 29.4, "mean_absolute_difference_in_changes_between_members_as_percent_of_their_mean_size": 6.9}, "B2GP-PLYP-D3(BJ) against ωB97M-V": {"on_each_member's_sign": {"agree": 5, "disagree": 0}, "on_each_pair's_order": {"agree": 8, "disagree": 0, "too_close_to_tell": 2}, "mean_difference": 0.016, "mean_absolute_difference_as_percent_of_the_mean_size": 3.4, "mean_absolute_difference_in_changes_between_members_as_percent_of_their_mean_size": 5.2}, "CCSD(T) against ωB97M-V": {"on_each_member's_sign": {"agree": 5, "disagree": 0}, "on_each_pair's_order": {"agree": 8, "disagree": 0, "too_close_to_tell": 2}, "mean_difference": -0.016, "mean_absolute_difference_as_percent_of_the_mean_size": 3.4, "mean_absolute_difference_in_changes_between_members_as_percent_of_their_mean_size": 8.6}}}, {"quantity": "the threshold at 0 K of dissociative ionisation, in eV", "methods_and_checks": ["A threshold is the least energy that an electron has to bring for the parts at rest, with no barrier or resonance calculated, and a negative one means that the step gives out energy. Single points in PySCF, in a triple-zeta basis with diffuse functions (quadruple zeta for CCSD(T)), on ωB97X-D3(BJ) structures, with a shared spin–orbit shift and, unless the value is vertical, zero-point energy. A member may never have been made. Each ion has the lowest form that any start reached. Other isomers weren't searched for, and may lie lower. The check that follows covers only the members that are marked as within it. On 16 measured thresholds of dissociative ionisation (of halomethanes, three hydrides and three carbonyls), ωB97M-V is off by a mean of 0.25 eV (2.1%), which passes the limit of 3% that was set beforehand, as do its trends."], "members": [{"member": "e⁻ + AlHI2 → AlHI⁺ + I + 2 e⁻ (X = H)", "ωB97M-V": 10.5, "PBE0-D3(BJ)": 10.65, "r²SCAN-D4": 10.67, "B2GP-PLYP-D3(BJ)": 10.54, "CCSD(T)": 10.55}, {"member": "e⁻ + AlMeI2 → AlMeI⁺ + I + 2 e⁻ (X = Me)", "ωB97M-V": 10.14, "PBE0-D3(BJ)": 10.26, "r²SCAN-D4": 10.27, "B2GP-PLYP-D3(BJ)": 10.17, "CCSD(T)": 10.21}, {"member": "e⁻ + AlFI2 → AlFI⁺ + I + 2 e⁻ (X = F)", "ωB97M-V": 11.07, "PBE0-D3(BJ)": 11.21, "r²SCAN-D4": 11.22, "B2GP-PLYP-D3(BJ)": 11.1, "CCSD(T)": 11.12}, {"member": "e⁻ + AlBrI2 → AlBrI⁺ + I + 2 e⁻ (X = Br)", "ωB97M-V": 10.64, "PBE0-D3(BJ)": 10.76, "r²SCAN-D4": 10.75, "B2GP-PLYP-D3(BJ)": 10.66, "CCSD(T)": 10.67}, {"member": "e⁻ + AlI3 → AlI2⁺ + I + 2 e⁻ (X = I)", "ωB97M-V": 10.45, "PBE0-D3(BJ)": 10.56, "r²SCAN-D4": 10.54, "B2GP-PLYP-D3(BJ)": 10.44, "CCSD(T)": 10.46}], "agreement": {"margin": 0.05, "all methods": {"on_each_member's_sign": {"agree": 5, "disagree": 0}, "on_each_pair's_order": {"agree": 9, "disagree": 0, "too_close_to_tell": 1}}, "PBE0-D3(BJ) against ωB97M-V": {"on_each_member's_sign": {"agree": 5, "disagree": 0}, "on_each_pair's_order": {"agree": 9, "disagree": 0, "too_close_to_tell": 1}, "mean_difference": 0.128, "mean_absolute_difference_as_percent_of_the_mean_size": 1.2, "mean_absolute_difference_in_changes_between_members_as_percent_of_their_mean_size": 4.9}, "r²SCAN-D4 against ωB97M-V": {"on_each_member's_sign": {"agree": 5, "disagree": 0}, "on_each_pair's_order": {"agree": 9, "disagree": 0, "too_close_to_tell": 1}, "mean_difference": 0.13, "mean_absolute_difference_as_percent_of_the_mean_size": 1.2, "mean_absolute_difference_in_changes_between_members_as_percent_of_their_mean_size": 9.8}, "B2GP-PLYP-D3(BJ) against ωB97M-V": {"on_each_member's_sign": {"agree": 5, "disagree": 0}, "on_each_pair's_order": {"agree": 9, "disagree": 0, "too_close_to_tell": 1}, "mean_difference": 0.022, "mean_absolute_difference_as_percent_of_the_mean_size": 0.2, "mean_absolute_difference_in_changes_between_members_as_percent_of_their_mean_size": 5.4}, "CCSD(T) against ωB97M-V": {"on_each_member's_sign": {"agree": 5, "disagree": 0}, "on_each_pair's_order": {"agree": 9, "disagree": 0, "too_close_to_tell": 1}, "mean_difference": 0.042, "mean_absolute_difference_as_percent_of_the_mean_size": 0.4, "mean_absolute_difference_in_changes_between_members_as_percent_of_their_mean_size": 6.8}}}, {"quantity": "the threshold at 0 K of dissociative attachment, with the electron on what remains, in eV", "methods_and_checks": ["A threshold is the least energy that an electron has to bring for the parts at rest, with no barrier or resonance calculated, and a negative one means that the step gives out energy. Single points in PySCF, in a triple-zeta basis with diffuse functions (quadruple zeta for CCSD(T)), on ωB97X-D3(BJ) structures, with a shared spin–orbit shift and, unless the value is vertical, zero-point energy. A member may never have been made. Each ion has the lowest form that any start reached. Other isomers weren't searched for, and may lie lower. Thresholds of attachment aren't checked against measurements."], "members": [{"member": "e⁻ + AlHI2 → AlHI⁻ + I (X = H)", "ωB97M-V": 1.51, "PBE0-D3(BJ)": 1.65, "r²SCAN-D4": 1.73, "B2GP-PLYP-D3(BJ)": 1.7, "CCSD(T)": 1.54}, {"member": "e⁻ + AlMeI2 → AlMeI⁻ + I (X = Me)", "ωB97M-V": 1.66, "PBE0-D3(BJ)": 1.82, "r²SCAN-D4": 1.89, "B2GP-PLYP-D3(BJ)": 1.83, "CCSD(T)": 1.66}, {"member": "e⁻ + AlFI2 → AlFI⁻ + I (X = F)", "ωB97M-V": 0.85, "PBE0-D3(BJ)": 1.03, "r²SCAN-D4": 1.13, "B2GP-PLYP-D3(BJ)": 1.07, "CCSD(T)": 0.95}, {"member": "e⁻ + AlBrI2 → AlBrI⁻ + I (X = Br)", "ωB97M-V": 0.66, "PBE0-D3(BJ)": 0.84, "r²SCAN-D4": 0.94, "B2GP-PLYP-D3(BJ)": 0.87, "CCSD(T)": 0.76}, {"member": "e⁻ + AlI3 → AlI2⁻ + I (X = I)", "ωB97M-V": 0.54, "PBE0-D3(BJ)": 0.74, "r²SCAN-D4": 0.84, "B2GP-PLYP-D3(BJ)": 0.77, "CCSD(T)": 0.65}], "agreement": {"margin": 0.05, "all methods": {"on_each_member's_sign": {"agree": 5, "disagree": 0}, "on_each_pair's_order": {"agree": 10, "disagree": 0}}, "PBE0-D3(BJ) against ωB97M-V": {"on_each_member's_sign": {"agree": 5, "disagree": 0}, "on_each_pair's_order": {"agree": 10, "disagree": 0}, "mean_difference": 0.172, "mean_absolute_difference_as_percent_of_the_mean_size": 16.5, "mean_absolute_difference_in_changes_between_members_as_percent_of_their_mean_size": 4.5}, "r²SCAN-D4 against ωB97M-V": {"on_each_member's_sign": {"agree": 5, "disagree": 0}, "on_each_pair's_order": {"agree": 10, "disagree": 0}, "mean_difference": 0.262, "mean_absolute_difference_as_percent_of_the_mean_size": 25.1, "mean_absolute_difference_in_changes_between_members_as_percent_of_their_mean_size": 6.8}, "B2GP-PLYP-D3(BJ) against ωB97M-V": {"on_each_member's_sign": {"agree": 5, "disagree": 0}, "on_each_pair's_order": {"agree": 10, "disagree": 0}, "mean_difference": 0.204, "mean_absolute_difference_as_percent_of_the_mean_size": 19.5, "mean_absolute_difference_in_changes_between_members_as_percent_of_their_mean_size": 4.9}, "CCSD(T) against ωB97M-V": {"on_each_member's_sign": {"agree": 5, "disagree": 0}, "on_each_pair's_order": {"agree": 10, "disagree": 0}, "mean_difference": 0.068, "mean_absolute_difference_as_percent_of_the_mean_size": 6.5, "mean_absolute_difference_in_changes_between_members_as_percent_of_their_mean_size": 9.4}}}]}